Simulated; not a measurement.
{"formula": "YRu2P2", "space_group": "I4/mmm", "property": "optical response and colour of a metal", "method": {"name": "r²SCAN", "program": "dft", "known_error": "In our tests on 21 metals, its reflectance near 633 nm missed the measured one by 4 percentage points in the median, but by 19 to 28 in copper, TiN and AuAl₂, and in an earlier test by 38 in VN."}, "notes": ["The spectrum is that of independent particles, without local fields or spin–orbit coupling. The free electrons' damping isn't calculated, but taken as 0.1 eV. The transitions between bands are smeared by 0.1 eV, and their lifetimes, which would smooth peaks and dips, are left out.", "A reflectance is a flat surface's at normal incidence, and the colour is that of its mirror reflection in daylight. They and ε are means over polarisations. The film is free-standing and has that mean ε, and the sunlight is AM1.5G. The sphere is far smaller than the wavelength, and a value for a range is a mean over photon energy.", "The lowest plasmon is taken as the first energy at which ε₁ rises through zero with an ε₂ under 2, or under 5 if that zero is sharp. The strongest peak of energy loss can lie far higher. Over 8 eV ε₁ often grazes zero, so the plasmon can be many eV wide, and another zero could have counted. Its energy hasn't been tested against measurement."], "structure": {"cell": {"a": 4.029, "c": 9.579}, "sites": [["Y", "2a", 0, 0, 0], ["Ru", "4d", 0, 0.5, 0.25], ["P", "4e", 0, 0, 0.3739]], "relaxed_in": "r²SCAN", "starting_structure": "a calculated one from the Materials Project"}, "values": {"unscreened_plasma_energy_of_free_electrons_eV": 4.33, "least_unscreened_plasma_energy_over_polarisations_eV": 3.71, "polarisation_of_plasmon_and_onset": "along c", "lowest_plasmon_eV": 20.58, "interband_onset_eV": null, "reflectance_percent": {"450 nm": 40, "550 nm": 45, "633 nm": 47, "650 nm": 47}, "permittivity_at_633_nm": {"ε1": 5.4, "ε2": 14}, "interband_ε2": {"0.5 eV": 27, "0.75 eV": 23, "1 eV": 26, "1.25 eV": 20, "1.5 eV": 15, "2 eV": 14, "3 eV": 13, "5 eV": 11}, "colour_CIELAB": {"L*": 73, "a*": 1, "b*": 5, "C*": 5}, "sunlight_absorbed_by_an_opaque_piece_percent": 49, "daylight_through_a_10_nm_film_percent": 31, "width_of_hyperbolic_range_eV": 0.0, "absorption_of_a_small_sphere_in_water_um2_per_um3": {"400 to 700 nm": 16, "700 to 1350 nm": 5.9}, "mean_interband_ε2_from_800_to_2500_nm": 22}, "ground_state": {"method": "r²SCAN", "program": "dft", "energy_above_hull_meV_per_atom": 0, "magnetic_order": "none"}, "notes_on_the_results": {"notes": ["The free electrons' plasma energy is 4.33 eV (3.7 across c and 5.4 along c). The plasmon is given for light polarised along c, where the crystal conducts best. That polarisation's ε₁ first rises through zero at 2.47 eV, but with an ε₂ of 5.9 that is too damped to count as a plasmon. The lowest zero that is sharp, or has little loss, is the plasmon at 20.58 eV.", "Up to 8 eV, the mean ε₂ of the transitions between bands has local peaks of 14 at 4.6 eV and 10 at 7.1 eV. For light polarised along c, the ε₂ of the transitions between bands is already over 1 at 0.3 eV, the lowest energy that is looked at, so no onset is given. A clear window, in which it stays under 1 just above the plasmon, is looked for only where the plasmon lies under 5 eV.", "At 633 nm, by axis, ε is 10 + 16i across c and −3.9 + 11i along c. Depending on the polarisation, it reflects 45% across c and 52% along c, a contrast of 8 points by the unrounded values.", "Between 0.5 and 5 eV, a small sphere of it in water absorbs with its most prominent peak at 4.00 eV, where its cross-section for each volume is 27 μm² per μm³ and ε is 2.4 + 9.0i for the polarisation that absorbs most. By 5 eV that cross-section has risen further, to 40. The sphere's plasmon needs ε₁ near −3.5 and a small ε₂.", "From 0.77 eV to 2.47 eV, ε₁ is negative for one polarisation and positive for another, and that is the widest of several such stretches. But to count as hyperbolic it has to be larger in size than ε₂ in both, and no such range is 0.05 eV wide. Within that stretch it comes nearest at 1.60 eV, where ε is 9.3 + 17i across c and −9.1 + 10i along c."]}, "run_times": {"this_property": ["r²SCAN single point with independent-particle optics (5 atoms, 864 k-points, 40 empty bands): 4.5 min on 4 vCPUs (Intel Xeon)."]}}